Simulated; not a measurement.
{"formula": "CaCuF4", "space_group": "I4_1/a", "property": "magnetic ground state among collinear orders", "method": {"name": "r²SCAN", "program": "dft", "known_error": "On insulators without a U in our tests, it told rightly whether a magnet has a net moment or is an antiferromagnet in 124 of 135, missed measured ordered moments by 0.4 μB on average, and gave an order to 9 of 22 that really have none. Its competing phases and elements may have used any of our builds. Put on one zero, their energies agreed within 0.13 meV per atom in nine of ten, but about one magnetic run in fifty ended in another state."}, "notes": ["The moments are spins alone, and a site's is that within a sphere whose radius is about 0.4 of its atom's shortest bond."], "caution": "Some of these results are doubtful; see the notes after them.", "values": {"magnetic_order": "antiferromagnetic", "kind_of_order_is_decided_in_this_method": true, "net_moment_μB_per_formula_unit": 0.0, "site_moments_μB": {"Cu": [0.77, -0.77], "F": [0.05, -0.05]}, "list_of_orders": [{"order": "the ground state's order (spins opposed in all of the Cu–Cu pairs at 3.76 Å and none at 5.42 Å)", "energy_meV_per_magnetic_atom": -1.4}, {"order": "spins opposed in 1/4 of the Cu–Cu pairs at 3.76 Å and half at 5.42 Å", "energy_meV_per_magnetic_atom": -1.0}, {"order": "spins opposed in half of the Cu–Cu pairs at 3.76 Å and none at 5.42 Å", "energy_meV_per_magnetic_atom": -0.7}, {"order": "spins opposed in half of the Cu–Cu pairs at 3.76 Å and all at 5.42 Å", "energy_meV_per_magnetic_atom": -0.7}, {"order": "parallel spins", "energy_meV_per_magnetic_atom": 0}]}, "structure": {"origin_choice": 2, "cell": {"a": 5.42, "c": 10.398}, "sites": [["Ca", "4a", 0, 0.25, 0.125], ["Cu", "4b", 0, 0.25, 0.625], ["F", "16f", 0.1504, 0.0428, 0.3148]], "relaxed_in": "r²SCAN", "starting_structure": "a calculated one from the Alexandria database"}, "ground_state": {"method": "r²SCAN", "program": "dft", "energy_above_hull_meV_per_atom": 77}, "notes_on_the_results": {"notes": ["By their coarse meshes of k-points, the list's energies can be several meV off.", "The crystal lies 77 meV per atom above another structure of this formula, a measured one (COD 1534090) in space group I4/mcm.", "Spins are opposed in all of the Cu–Cu pairs at 3.76 Å and in none at 5.42 Å. The spins form alternating (001) layers, 2.6 Å apart.", "This is the lowest state found from seven collinear starts. The list's distances and energies, per Cu, are from rougher runs with fewer k-points, on the structure relaxed from parallel spins. With the full k-points, and relaxed only where that promised a gain, this state lies 1.4 meV per Cu below parallel spins. Relaxing this order promised next to no gain, so its structure is the one to which the parallel start relaxed. The list leaves out further states, from −0.4 up.", "Without a U, the gap in r²SCAN of a compound with moments on an open d shell can be several times too narrow."]}}